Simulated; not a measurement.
{"formula": "Ba2Cu2ZrS5", "space_group": "C2/m", "property": "electric field gradients and quadrupole couplings", "method": {"name": "r²SCAN", "program": "dft", "known_error": "In our tests on 74 crystals, 83 quadrupole couplings of various elements lay typically 10% from the measured ones, and within 25% four times in five, though small ones can be far off."}, "notes": ["The gradients are for atoms at rest. Vzz is the tensor's principal value of largest size. A coupling is the size of eQVzz/h, for the isotope's tabulated quadrupole moment Q (Stone, IAEA, INDC(NDS)-0833, 2021). A site's number counts its element's sites in the structure's order.", "The remaining notes are on the crystal's structure and ground state.", "r²SCAN puts Cu's and Ag's filled d levels too high, so such a compound's gap is typically 0.6 to 1.1 eV too narrow, and can close."], "structure": {"cell": {"a": 13.687, "b": 3.954, "c": 9.175, "beta": 116}, "sites": [["Ba", "4i", 0.1784, 0, 0.701], ["Cu", "4i", 0.4496, 0, 0.7099], ["Zr", "2a", 0, 0, 0], ["S", "2d", 0, 0.5, 0.5], ["S", "4i", 0.1423, 0, 0.2995], ["S", "4i", 0.3906, 0, 0.0547]], "relaxed_in": "r²SCAN", "starting_structure": "a calculated one, made by putting other elements into a structure from the Materials Project or the Crystallography Open Database and relaxing it with the learned potential PET-OMat"}, "values": {"sites": {"Ba": {"Vzz_1e21_V_per_m2": -8.44, "asymmetry": 0.46, "isotope": "137Ba", "quadrupole_coupling_size_MHz": 48.2, "highest_NQR_line_MHz": 24.9}, "Cu": {"Vzz_1e21_V_per_m2": 1.96, "asymmetry": 0.23, "Vzz_axis": "towards a neighbouring S", "isotope": "63Cu", "quadrupole_coupling_size_MHz": 10.4, "highest_NQR_line_MHz": 5.25}, "Zr": {"Vzz_1e21_V_per_m2": -8.02, "asymmetry": 0.49, "isotope": "91Zr", "quadrupole_coupling_size_MHz": 34.1, "highest_NQR_line_MHz": 9.82}, "S1": {"Vzz_1e21_V_per_m2": 8.22, "asymmetry": 0.37, "isotope": "33S", "quadrupole_coupling_size_MHz": 13.8, "highest_NQR_line_MHz": 7.06}, "S2": {"Vzz_1e21_V_per_m2": 3.72, "asymmetry": 0.65, "isotope": "33S", "quadrupole_coupling_size_MHz": 6.25, "highest_NQR_line_MHz": 3.34}, "S3": {"Vzz_1e21_V_per_m2": -1.88, "asymmetry": 0.06, "isotope": "33S", "quadrupole_coupling_size_MHz": 3.16, "highest_NQR_line_MHz": 1.58}}}, "ground_state": {"method": "r²SCAN", "program": "dft", "energy_above_hull_meV_per_atom": 0, "magnetic_order": "none"}, "notes_on_the_results": {"notes": ["By Löwdin's projections, Cu's d orbitals hold 9.74 electrons, and dxy + dx²−y² − (dxz + dyz)/2 − dz² is +0.03, with z along the axis of Vzz. These counts move charge from anions to cations, so they compare only between sites with like neighbours, and to about 0.03 electron. A positive imbalance makes Vzz more positive, but uneven p orbitals, which aren't counted, often outweigh it."]}, "run_times": {"this_property": ["r²SCAN single point with electric field gradients (10 atoms, 200 k-points): 17 s on 4 vCPUs (AMD EPYC).", "r²SCAN single point (10 atoms, 200 k-points): 26 s on 4 vCPUs (AMD EPYC).", "Together these used 2.9 vCPU-minutes."]}}